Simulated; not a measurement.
{"formula": "Zn(H2PO2)2", "space_group": "Pmma", "property": "core-level binding energy in X-ray photoemission", "of": {"line": "Zn 2p3/2"}, "method": {"name": "HSE06 without the valence electrons' spin–orbit coupling, with a core electron taken out of one atom in a supercell of 44 atoms, and the valence electrons relaxed (ΔSCF)", "program": "dft", "known_error": "In our tests without moments, this calculation in HSE06 put 15 measured lines of elements past Ti too low by 0.4 to 2.8 eV, so only differences between one element's crystals should be set against measurements."}, "notes": ["The hole leaves the supercell charged. The DFT code adds 0.98 eV for its periodic images, with the electrons' permittivity of 2.7 that it gives in r²SCAN.", "Counted from the valence band's top, an energy tells as much of that top as of the atom's charge, and a spectrum that is counted from the Fermi level would lie higher.", "The energies are the calculation's own, with no measured line to set their scale. In the supercell, the DFT code's search for a lower state of the electrons was off. Satellites, vibrations and surfaces are left out.", "The remaining notes are on the crystal's structure and ground state.", "The gap in r²SCAN+rVV10 is typically 20 to 30% too narrow, by our tests."], "values": {"binding_energy_from_the_valence_band_top_eV": 1016.31, "counted_from": "the valence band's top"}, "structure": {"cell": {"a": 6.372, "b": 5.358, "c": 7.234}, "sites": [["Zn", "2a", 0, 0, 0], ["H", "4j", 0.0736, 0.5, 0.2624], ["H", "4k", 0.25, 0.2074, 0.5], ["P", "2e", 0.25, 0, 0.6196], ["P", "2f", 0.25, 0.5, 0.1456], ["O", "4i", 0.0461, 0, 0.7271], ["O", "4k", 0.25, 0.2612, 0.0318]], "relaxed_in": "r²SCAN+rVV10", "starting_structure": "a calculated one from the Materials Project"}, "ground_state": {"method": "r²SCAN+rVV10", "program": "dft", "energy_above_hull_meV_per_atom": 47, "magnetic_order": "none"}, "notes_on_the_results": {"notes": ["The same calculation in plain r²SCAN gives 1022.32 eV. Part of that difference is the core's own, and alike in all of the element's crystals."]}, "run_times": {"this_property": ["HSE06 single point (22 atoms, 16 k-points): 11 s on 16 vCPUs (AMD EPYC).", "r²SCAN DFPT permittivity and Born charges with their ground state (22 atoms, 48 k-points, further k-points of its own for the field's response): 16 s on 16 vCPUs (AMD EPYC).", "pydefect, image-charge correction: 2 s on 4 vCPUs (AMD EPYC).", "HSE06 ΔSCF core-level binding energy from a ground state and a spin-polarised core-hole run (44 atoms, 2×2×2 k-mesh): 3.5 min on 16 vCPUs (AMD EPYC).", "r²SCAN+rVV10 single point (22 atoms, 16 k-points): 6 s on 4 vCPUs (AMD EPYC).", "r²SCAN single point (22 atoms, 16 k-points): 7 s on 4 vCPUs (AMD EPYC).", "r²SCAN ΔSCF core-level binding energy from a ground state and a spin-polarised core-hole run (44 atoms, 2×2×2 k-mesh): 23 s on 16 vCPUs (AMD EPYC).", "Together these used 70 vCPU-minutes."]}}